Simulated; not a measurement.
{"formula": "KAc2PaSe6", "space_group": "R3", "property": "effective masses", "method": {"name": "r²SCAN+rVV10 without spin–orbit coupling or phonons, as the bare bands' conductivity masses, averaged over each edge's carriers at 300 K", "program": "The DFT code and BoltzTraP2 26.3.1"}, "notes": ["A carrier's mass is the harmonic mean over directions.", "The distance to the next band is the least at one k-point, among the states within 0.1 eV of the edge.", "A density-of-states mass gives the effective density of states at 300 K, and can lie under the conductivity mass where a band isn't parabolic.", "Values are capped at 50 mₑ. A heavier mass is only rough, and the interpolation's noise can make it far too light.", "In reality an actinide's 5f bands are much changed by spin–orbit coupling and by correlation, which are left out, so the figures for any edge that is made of them are only a rough guide.", "Coordinates of k are in the reciprocal axes of the conventional cell.", "The remaining notes are on the crystal's structure and ground state.", "Few compounds of Pa have been made, so a missing competing phase is likelier than usual.", "The gap in r²SCAN+rVV10 is typically 20 to 30% too narrow, by our tests.", "With spin–orbit coupling a gap in r²SCAN+rVV10 is usually too narrow, so it needn't be nearer the real one than the gap without."], "caution": "Some of these results are doubtful; see the notes after them.", "structure": {"cell": {"a": 7.724, "c": 19.925}, "sites": [["K", "3a", 0, 0, 0], ["Ac", "3a", 0, 0, 0.21], ["Ac", "3a", 0, 0, 0.7264], ["Pa", "3a", 0, 0, 0.5209], ["Se", "9b", 0.0477, 0.343, 0.1136], ["Se", "9b", 0.0674, 0.6851, 0.277]], "relaxed_in": "r²SCAN+rVV10", "starting_structure": "a calculated one from the Alexandria database"}, "values": {"electron_mass_mₑ": "over 50", "electron_masses_by_direction_mₑ": {"in the ab plane": "over 50", "along c": "over 50"}, "electron_density_of_states_mass_mₑ": 28, "effective_density_of_conduction_states_at_300_K_per_cm3": 3.7e+21, "conduction_bottom_at": "zone-boundary point k = (0.5, 0, 0.5)", "distance_to_the_next_conduction_band_eV": 0.19, "hole_mass_mₑ": 4.8, "hole_masses_by_direction_mₑ": {"in the ab plane": 5.2, "along c": 4.1}, "hole_density_of_states_mass_mₑ": 7.6, "effective_density_of_valence_states_at_300_K_per_cm3": 5.3e+20, "valence_top_at": "zone-boundary point k = (0, 0.5, 1)", "distance_to_the_next_valence_band_eV": 0.05}, "ground_state": {"method": "r²SCAN+rVV10", "program": "dft", "energy_above_hull_meV_per_atom": 96, "magnetic_order": "none"}, "notes_on_the_results": {"notes": ["Electrons, whose edge lies at the zone-boundary point k = (0.5, 0, 0.5): 270 mₑ in the ab plane and 360 along c, with a harmonic mean of 300. Their density-of-states mass, with all bands and valleys, is 28.1 mₑ. At the edge's own wavevector, the next band lies 0.24 eV higher. Among the states within 0.1 eV of the edge, that vertical distance falls to about 0.19 eV."], "on_the_method": {"known_error": "We have no test on bands as narrow as its electrons' and holes', whose masses depend strongly on the functional, and whose real carriers often hop as small polarons."}}, "run_times": {"this_property": ["r²SCAN+rVV10 single point with band energies, 2 runs (10 atoms, 3×3×3 k-mesh): 24 s (bands at 10 k-points) and 29 s (bands at 30 k-points) on 4 vCPUs (AMD EPYC).", "r²SCAN+rVV10 single point with band energies, 3 runs (10 atoms, 3×3×3 k-mesh): from 57 s to 1.8 min (both of those: bands at 320 k-points) on 16 vCPUs, summing to 4.0 min.", "BoltzTraP2, band interpolation and Boltzmann transport (10 atoms, 10 bands, 210 irreducible k-points): 7 s on 4 vCPUs (AMD EPYC).", "Together these used 67 vCPU-minutes."]}}